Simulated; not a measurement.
{"formula": "K2Pb2O3", "space_group": "I2_13", "property": "electronic permittivity and Born charges", "method": {"name": "HSE06 perturbation theory, with the ions held, on the structure from r²SCAN", "program": "dft", "known_error": "In our tests of HSE06 on 19 crystals without moments, the electronic permittivity was typically 2% from the measured one, and at worst 35% too low."}, "notes": ["The indices and the reflectance, at normal incidence, hold well below the gap and above the vibrations, and the polarisability is by Clausius and Mossotti's relation.", "Tensors have x along a and y in the plane of a and b, and a Born tensor is that of the atom at its site's listed position, with a row for each direction of the field.", "The structure's stability wasn't tested in HSE06.", "The values leave out spin–orbit coupling.", "The remaining notes are on the crystal's structure and ground state.", "The gap in r²SCAN is typically 20 to 30% too narrow, by our tests.", "With spin–orbit coupling a gap in r²SCAN is usually too narrow, so it needn't be nearer the real one than the gap without."], "caution": "The crystal's structure or ground state is in some doubt; see the notes after the results.", "structure": {"cell": {"a": 8.45}, "sites": [["K", "8a", 0.0239, 0.0239, 0.0239], ["Pb", "8a", 0.2567, 0.2567, 0.2567], ["O", "12b", 0.2858, 0, 0.25]], "relaxed_in": "r²SCAN", "starting_structure": "a measured one from the Crystallography Open Database"}, "values": {"electronic_permittivity": 4.45, "refractive_index": 2.11, "principal_refractive_indices": [2.11, 2.11, 2.11], "birefringence": 0.0, "reflectance_below_the_gap": 0.127, "electronic_polarisability_Å3_per_formula_unit": 19.3, "electronic_permittivity_tensor": [[4.45, 0, 0], [0, 4.45, 0], [0, 0, 4.45]], "born_charges_e": [{"site": "K", "mean": 1.17, "tensor": [[1.17, -0.01, -0.02], [-0.02, 1.17, -0.01], [-0.01, -0.02, 1.17]]}, {"site": "Pb", "mean": 2.45, "tensor": [[2.45, -0.13, -0.39], [-0.39, 2.45, -0.13], [-0.13, -0.39, 2.45]]}, {"site": "O", "mean": -2.41, "tensor": [[-1.34, 0, 0], [0, -4.8, -0.21], [0, 0.76, -1.09]]}]}, "ground_state": {"method": "r²SCAN", "program": "dft", "energy_above_hull_meV_per_atom": 0, "magnetic_order": "none"}, "notes_on_the_results": {"notes": ["The remaining notes are on the crystal's structure and ground state.", "Learned potentials relaxed some other structures of this formula and put them higher, and DFT didn't calculate them, so one may still be lower."]}, "run_times": {"this_property": ["HSE06 single point (14 atoms, 3×3×3 k-mesh): 14 s on 16 vCPUs (AMD EPYC).", "HSE06 DFPT permittivity and Born charges with their ground state (14 atoms, 3×3×3 k-mesh, further k-points of its own for the field's response): 2.1 min on 32 vCPUs (AMD EPYC).", "Together these used 71 vCPU-minutes."]}}